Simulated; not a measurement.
{"formula": "Ba3Al(BO3)3", "space_group": "R-3", "property": "point defect", "of": {"defect": "Si on B's site"}, "method": {"name": "r²SCAN supercell at one k-point, searched from several starting structures in PBEsol, relaxed in VASP, given its energies by single points in our DFT code, corrected for its size, and set against HSE06's band edges", "program": "VASP 6.6.1 for the supercells' structures, with our DFT code for their energies, our DFT code for the band edges and the permittivity, and pydefect 0.10.1 for the correction", "known_error": "Twenty donors' levels were 0.15 eV from measured ones on average, but the seven deeper than 0.1 eV were 0.4 off and the worst 1.4; formation energies were 0.5 eV off for Schottky and Frenkel pairs, nearly all in halides, and a like calculation of neutral oxygen vacancies was 0.8 eV off. All those tests but the oxygen vacancies' had VASP's energies for the supercells, and not our DFT code's. The cells weren't relaxed again in our DFT code, which would usually change the energies only slightly. A capture's relaxation and emission peak are more sensitive to that."}, "notes": ["Charges from +1 to −1 were calculated, in a supercell of 128 atoms whose images lie 12.6 Å apart. There, at one mean-value k-point, away from Γ, VASP relaxed eleven defect structures with PBEsol, and then, with r²SCAN, the best at each charge that the defect held. A relaxation stops, often at its first step in the second functional, once it is predicted to gain under 4 meV more in the first or 8 meV in the second, and that gain is counted. One that runs out of steps may have up to 50 meV left. The size correction (after Kumagai and Oba) uses a static permittivity of 10.1 to 10.5 by axis.", "The remaining notes are on the crystal's structure and ground state.", "The gap in r²SCAN is typically 20 to 30% too narrow, by our tests."], "caution": "Some of these results are doubtful; see the notes after them.", "values": {"host_band_gap_eV": 6.34, "stable_charges": [1, -1], "transition_levels": [{"charges": "+1/-1", "above_valence_band_eV": 4.84, "below_conduction_band_eV": 1.5}], "formation_energy_with_fermi_level_at_valence_band_top_eV": {"+1": -2.62, "0": 2.62, "-1": 7.06}, "formation_energy_with_fermi_level_in_mid_gap_eV": 0.56, "growth_for_these_energies": {"favours_the_defect": "most", "chemical_potentials_from_elements_at_0_K_eV": {"Si": -0.98, "B": -0.25}, "in_equilibrium_with": ["solid Ba₃(BO₃)₂ from our own calculations", "solid BaB₂O₄ from our own calculations", "solid BaB₆ from the Materials Project", "solid Ba₂SiO₄ from the Materials Project"]}, "capture_of_a_carrier": {"charge_before": -1, "captures": "hole", "zero_phonon_line_eV": 4.44, "relaxation_energy_eV": 1.6, "mean_phonon_energy_meV": 68, "huang_rhys_factor": null, "classical_barrier_to_nonradiative_capture_eV": null, "emission_peak_if_radiative_eV": 2.84, "emission_width_at_300_K_eV": 0.83}}, "structure": {"cell": {"a": 12.593, "c": 9.005}, "sites": [["Ba", "18f", 0.0377, 0.4717, 0.3012], ["Al", "3a", 0, 0, 0], ["Al", "3b", 0, 0, 0.5], ["B", "18f", 0.051, 0.173, 0.2333], ["O", "18f", 0.0153, 0.2562, 0.1935], ["O", "18f", 0.0268, 0.8914, 0.1315], ["O", "18f", 0.044, 0.1422, 0.3821]], "relaxed_in": "r²SCAN", "starting_structure": "a guess, made by putting other elements into another crystal's structure, and relaxing or resizing it with learned potentials"}, "ground_state": {"method": "r²SCAN", "program": "our DFT code", "energy_above_hull_meV_per_atom": 2, "magnetic_order": "none"}, "notes_on_the_results": {"notes": ["Aligned by the mean electrostatic potential, HSE06's valence-band top lies 0.86 eV below r²SCAN's, and its conduction-band bottom 0.23 eV above r²SCAN's, whose gap is 5.25 eV with the supercell's settings. Unless it is said below, a deep level stays put while those edges move, so its depth changes by that edge's shift.", "The formation energies and levels are from single points in our DFT code with r²SCAN, at the same k-point, on the structures that VASP relaxed: the perfect cell's and the defect's at charges of +1, 0 and −1. The elements' energies are our DFT code's too, as the chemical potentials are. The structures, the spins, the orbitals that decide which states count and the relaxation that follows a capture are VASP's. So are r²SCAN's own gap and band edges above, and the energy by which the perfect crystal traps a carrier, which therefore compares only roughly with the energies here.", "The level (+1/−1) takes more than one electron at once (negative U), and there the charge 0 lies 0.40 eV higher.", "At a charge of +1, it has 4 O at 1.59 to 1.70 Å, where B had 3 O at 1.38 Å, and lies 0.5 Å off the site. At a charge of −1, it has 3 O at 1.64 to 1.69 Å, where B had 3 O at 1.38 Å, and lies 0.5 Å off the site.", "These energies put the crystal 2 meV per atom above its competing phases of other formulas, which is within the functional's error, so it is taken as level with them, which narrows the chemical potentials' range or fixes them.", "At a charge of −1 the defect can capture a hole from the valence-band top, which frees 4.44 eV. The atoms then move, by 7.6 amu^½ Å in mass-weighted distance, and give 1.60 eV to phonons, so the emission peaks at 2.84 eV. Of that relaxation, 0.36 eV is the correction for the cell's size, mostly for the ions' polarisation beyond it. The motion and its forces are only those within the cell. By the forces that set off that motion, the phonons' mean energy is 68 meV. That makes the band 0.77 eV wide at half its height in the cold, and 0.83 eV at 300 K. The classical barrier to capture and the Huang–Rhys factor are too sensitive to the small forces that were left on the initial structure to be given. Any error in HSE06's gap passes into these energies. This capture is at the level (0/−1), 4.44 eV above the valence-band top and 1.91 eV below the conduction-band bottom. That isn't among the levels above, since the state at a charge of 0 misses being stable by 0.40 eV where it comes nearest. In that state, with one unpaired electron and 54% of the atoms' spin on one B and one Ba, it has 4 O at 1.61 to 1.69 Å, where B had 3 O at 1.38 Å, and lies 0.5 Å off the site. Stiff modes rule the phonons' mean energy, and far softer ones the atoms' motion, so a Huang–Rhys factor made from that energy couldn't be trusted. The hole is taken from its band's edge, though by this method it first traps itself in this crystal, by 0.76 eV, which would lower the zero-phonon line by as much. In our tests in GaN, this method's emission peaks were 0.15 to 0.9 eV too low.", "O₂ is taken as no richer than at 1000 K and 1 bar, and all else is at 0 K. With the Fermi level less than 2.62 eV above the valence-band top its energy is below zero, so it would form until it had pushed the Fermi level back. The supercell's shape and volume were held, and the strain around this Si reaches its images, so the formation energies may be too high or too low.", "Only the nearest neighbours are listed, so longer bonds may be left out. HSE06 often makes so wide a gap too narrow, by a few tenths of an eV or, in the widest, by over 2 eV, so levels may lie further from one edge or both than is given, and one just inside the true gap may be missed. The edges' error also passes into the formation energies of charged states, and of those with a shallow or localised carrier."]}, "run_times": {"this_property": ["Our DFT code, r²SCAN single point (32 atoms, 3×3×3 k-mesh): 16 s on 4 vCPUs (AMD EPYC).", "Our DFT code, HSE06 single point with band energies (32 atoms, 3×3×3 k-mesh, bands at 1 k-point): 84 s on 16 vCPUs (AMD EPYC).", "Our DFT code, r²SCAN single point with band energies (32 atoms, 54 k-points, bands at 4 k-points): 10 s on 16 vCPUs (AMD EPYC).", "Our DFT code, r²SCAN DFPT Γ-point phonons, permittivity and Born charges with their ground state (32 atoms, 3×3×3 k-mesh, further k-points of its own for the field's response): 43 s on 16 vCPUs (AMD EPYC).", "pydefect, finite-size charge corrections, 12 runs: 2 to 4 s each on 4 vCPUs (AMD EPYC), summing to 31 s.", "Our DFT code, r²SCAN single point, 4 runs (128 atoms, 1 k-point): from 94 s (charged cell) to 3.7 min (spin-polarised) on 4 vCPUs (Intel Xeon), summing to 9.0 min.", "Its runs, timed or not, include those on the perfect crystal, and any on an element, but not those behind its hull of competing phases."]}}